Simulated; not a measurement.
{"formula": "Ba2Cd2O2TeS", "space_group": "P3m1", "property": "relaxed structure and formation energy", "method": {"name": "r²SCAN+rVV10", "program": "dft"}, "notes": ["A learned potential took the relaxation's first steps, and DFT finished it. No distortion of lower symmetry was looked for, except any that an order of spins or orbitals brings, so the crystal may be unstable against one.", "The values with spin–orbit coupling rest on a further run, with no atom moved. All the others leave it out.", "The hull is built from a list of measured and predicted phases of these elements, in the same method. Most of those were relaxed by a learned potential and then loosely by DFT, which in a few left the potential's cell as it was.", "A label such as Ba1 counts that element's sites, in the structure's order.", "Our list of phases has no other structure of this formula, so none was compared.", "The gap of an oxide of Zn, Cd, In or tetravalent Sn in r²SCAN+rVV10 is often half the real one.", "With spin–orbit coupling a gap in r²SCAN+rVV10 is usually too narrow, so it needn't be nearer the real one than the gap without."], "values": {"formation_energy_eV_per_atom": -1.825, "energy_above_hull_meV_per_atom": 11, "cohesive_energy_eV_per_atom": 4.12, "band_gap_eV": 1.06, "gap_is_direct": true, "least_direct_gap_eV": 1.06, "density_g_per_cm3": 5.61, "volume_Å3_per_atom": 25.58, "magnetic_order": "none", "formation_energy_with_spin_orbit_eV_per_atom": -1.823, "band_gap_with_spin_orbit_eV": 0.79, "least_direct_gap_with_spin_orbit_eV": 0.79, "dimensions_of_bonding": 3, "is_polar": true, "nearest_neighbours_Å": {"Cd–O": 2.12, "Ba–O": 2.58, "Cd–S": 2.62, "Cd–Te": 2.79}, "neighbours": {"Ba1": "3 O at 2.58 Å and 3 S at 3.43 Å [BaO₃S₃ octahedron, angles 78 to 114°]", "Ba2": "3 O at 2.58 Å, 1 S at 3.57 Å and 3 Te at 3.68 Å", "Cd1": "1 O at 2.12 Å and 3 S at 2.62 Å [CdOS₃ tetrahedron]", "Cd2": "1 O at 2.12 Å and 3 Te at 2.79 Å [CdOTe₃ tetrahedron, angles 102 to 116°]", "O1 and O2": "1 Cd at 2.12 Å and 3 Ba at 2.58 Å", "Te": "3 Cd at 2.79 Å and 3 Ba at 3.68 Å", "S": "3 Cd at 2.62 Å and 4 Ba (3 at 3.43 and 1 at 3.57 Å)"}, "shortest_distances_of_other_pairs_Å": {"Ba–Cd": 3.72}, "lowest_mixture_of_other_formulas": [{"formula": "BaCdOS", "space_group": "P6_3mc", "share_of_atoms": 0.5, "formation_energy_eV_per_atom": -1.916, "structure_is_from": "OQMD"}, {"formula": "BaCdOTe", "space_group": "P6_3mc", "share_of_atoms": 0.5, "formation_energy_eV_per_atom": -1.756, "structure_is_from": "Alexandria"}], "energy_above_that_mixture_meV_per_atom": 11}, "structure": {"cell": {"a": 4.328, "c": 12.614}, "sites": [["Ba", "1a", 0, 0, 0], ["Ba", "1b", "1/3", "2/3", 0.4692], ["Cd", "1c", "2/3", "1/3", 0.2499], ["Cd", "1c", "2/3", "1/3", 0.7817], ["O", "1c", "2/3", "1/3", 0.418], ["O", "1c", "2/3", "1/3", 0.9499], ["Te", "1a", 0, 0, 0.6834], ["S", "1b", "1/3", "2/3", 0.1865]], "relaxed_in": "r²SCAN+rVV10", "before_relaxation": {"source": "a calculated one from the Open Quantum Materials Database", "space_group": "P3m1", "cell": {"a": 4.352, "c": 12.9}, "sites": [["Ba", "1a", 0, 0, 0], ["Ba", "1b", "1/3", "2/3", 0.4704], ["Cd", "1c", "2/3", "1/3", 0.2513], ["Cd", "1c", "2/3", "1/3", 0.7809], ["O", "1c", "2/3", "1/3", 0.418], ["O", "1c", "2/3", "1/3", 0.9478], ["Te", "1a", 0, 0, 0.683], ["S", "1b", "1/3", "2/3", 0.1867]]}}, "notes_on_the_results": {"notes": ["Through its 3 O and 3 S, Ba1 shares edges with 6 Ba and 3 Cd, and corners with 3 Ba (Ba–S–Ba 133°) and 6 Cd. Through its 3 O, 3 Te and 1 S, Ba2 shares edges with 6 Ba and 6 Cd, and corners with 3 Ba and 3 Cd. Through its 1 O and 3 S, Cd1 shares edges with 6 Ba, and corners with 3 Ba and 6 Cd (Cd–S–Cd 111°). Through its 1 O and 3 Te, Cd2 shares edges with 3 Ba, and corners with 6 Ba and 6 Cd (Cd–Te–Cd 102°).", "The formation energy is relative to bcc Ba, hcp Cd, O₂ molecules, trigonal Te and orthorhombic S₈.", "No moments survive from a start with parallel spins.", "The band gap is direct, at Γ."], "on_the_method": {"known_error": "On compounds with a large volume per atom in our tests, it missed measured formation enthalpies by 0.06 eV per atom and volumes by 1.7% on average. Its competing phases and elements may have used any of our builds. Put on one zero, their energies agreed within 0.13 meV per atom in nine of ten, but about one magnetic run in fifty ended in another state."}}, "run_times": {"relaxation_and_ground_state": ["The learned potential PET-MAD, first guess at the structure, which DFT may not use (8 atoms): 11 s on 4 vCPUs (AMD EPYC).", "r²SCAN+rVV10 single point, 3 runs (8 atoms): from 8 s (36 k-points) to 18 s (225 k-points) on 4 vCPUs (Intel Xeon), summing to 43 s.", "r²SCAN+rVV10 relaxation (8 atoms, 54 k-points, 5 steps): 21 s on 4 vCPUs (Intel Xeon).", "r²SCAN+rVV10 single point with band energies, 2 runs (8 atoms, 54 k-points): 10 s (bands at 4 k-points) and 21 s (bands at 57 k-points) on 4 vCPUs (Intel Xeon).", "r²SCAN+rVV10+SOC single point with band energies (8 atoms, 36 k-points, bands at 6 k-points): 19 s on 4 vCPUs (Intel Xeon).", "r²SCAN+rVV10+SOC single point with band energies (8 atoms, 36 k-points, with a search for the band edges over many further k-points): 15 s on 16 vCPUs (Intel Xeon).", "Together these used 12 vCPU-minutes."]}}